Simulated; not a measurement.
{"formula": "SrPtIn3", "space_group": "Pnma", "property": "relaxed structure and formation energy", "method": {"name": "r²SCAN", "program": "dft", "known_error": "On alloys and other crystals with few anions or none in our tests, it missed measured formation enthalpies by 0.05 eV per atom and volumes by 1.5% on average. Its competing phases and elements may have used any of our builds. Put on one zero, their energies agreed within 0.13 meV per atom in nine of ten, but about one magnetic run in fifty ended in another state."}, "notes": ["A learned potential took the relaxation's first steps, and DFT finished it. No distortion of lower symmetry was looked for, except any that an order of spins or orbitals brings, so the crystal may be unstable against one.", "The values with spin–orbit coupling rest on a further run, with no atom moved. All the others leave it out.", "The hull is built from a list of measured and predicted phases of these elements, in the same method. Most of those were relaxed by a learned potential and then loosely by DFT, which in a few left the potential's cell as it was.", "In our tests the cohesive energies of 22 transition metals missed by 0.4 eV per atom on average, and a compound carries its elements' errors in proportion.", "The states at the Fermi level are averaged over about 0.1 eV.", "A label such as In1 counts that element's sites, in the structure's order.", "The formation energy is relative to fcc Sr (ferromagnetic in r²SCAN, unlike the real metal; the moments lower that metal by about 8 meV per Sr atom), fcc Pt and tetragonal In.", "Our list of phases has no other structure of this formula, so none was compared."], "values": {"formation_energy_eV_per_atom": -0.659, "energy_above_hull_meV_per_atom": 30, "cohesive_energy_eV_per_atom": 3.59, "band_gap_eV": 0.0, "states_at_fermi_level_per_eV_per_atom": 0.31, "unenhanced_sommerfeld_coefficient_mJ_per_K2_per_mol_of_atoms": 0.73, "density_g_per_cm3": 8.36, "volume_Å3_per_atom": 24.92, "magnetic_order": "none", "formation_energy_with_spin_orbit_eV_per_atom": -0.651, "band_gap_with_spin_orbit_eV": 0.0, "states_at_fermi_level_with_spin_orbit_per_eV_per_atom": 0.31, "dimensions_of_bonding": 3, "is_polar": false, "nearest_neighbours_Å": {"Pt–In": 2.69, "Sr–In": 3.35}, "neighbours": {"Sr": "11 In at 3.35 to 4.01 Å, 2 Pt at 3.38 Å and 2 Sr at 4.20 Å [1 more Pt at 4.12 Å]", "Pt": "7 In at 2.69 to 2.89 Å and 2 Sr at 3.38 Å", "In1": "3 Pt (1 at 2.78 and 2 at 2.82 Å), 6 In at 3.03 to 3.41 Å and 3 Sr (2 at 3.35 and 1 at 3.48 Å) [distorted cuboctahedron]", "In2": "2 Pt at 2.89 Å, 6 In at 3.03 to 3.37 Å and 4 Sr (2 at 3.43, 1 at 3.81 and 1 at 4.01 Å)", "In3": "2 Pt at 2.69 and 2.70 Å (154° apart), 6 In (2 at 3.21, 2 at 3.37 and 2 at 3.41 Å) and 4 Sr (2 at 3.48, 1 at 3.67 and 1 at 3.94 Å) [distorted cuboctahedron]"}, "lowest_mixture_of_other_formulas": [{"formula": "SrPtIn4", "space_group": "Cmcm", "share_of_atoms": 0.6, "formation_energy_eV_per_atom": -0.616, "structure_is_from": "the Materials Project"}, {"formula": "SrPtIn2", "space_group": "Cmcm", "share_of_atoms": 0.4, "formation_energy_eV_per_atom": -0.8, "structure_is_from": "the Materials Project"}], "energy_above_that_mixture_meV_per_atom": 30}, "structure": {"cell": {"a": 9.093, "b": 4.55, "c": 12.046}, "sites": [["Sr", "4c", 0.1943, 0.25, 0.0033], ["Pt", "4c", 0.1092, 0.25, 0.3587], ["In", "4c", 0.0583, 0.25, 0.5865], ["In", "4c", 0.3582, 0.25, 0.7125], ["In", "4c", 0.3925, 0.25, 0.2943]], "relaxed_in": "r²SCAN", "before_relaxation": {"source": "a calculated one from the Alexandria database", "space_group": "Pnma", "cell": {"a": 9.14, "b": 4.599, "c": 12.136}, "sites": [["Sr", "4c", 0.195, 0.25, 0.003], ["Pt", "4c", 0.1082, 0.25, 0.3591], ["In", "4c", 0.0587, 0.25, 0.5867], ["In", "4c", 0.3581, 0.25, 0.7115], ["In", "4c", 0.3929, 0.25, 0.2963]]}}, "notes_on_the_results": {"notes": ["The relaxed crystal is itself among the listed phases, one from Alexandria.", "No moments survive from a start with parallel spins."]}, "run_times": {"relaxation_and_ground_state": ["The learned potential PET-MAD, first guess at the structure, which DFT may not use (20 atoms): 12 s on 4 vCPUs (Intel Xeon).", "r²SCAN single point, 2 runs (20 atoms): 14 s (72 k-points, light settings) and 19 s (24 k-points, spin-polarised) on 4 vCPUs (AMD EPYC).", "r²SCAN single point, 2 runs (20 atoms): 12 s (72 k-points, spin-polarised, light settings) and 13 s (168 k-points) on 16 vCPUs (Intel Xeon).", "r²SCAN relaxation (20 atoms, 72 k-points, 5 steps): 15 s on 16 vCPUs (Intel Xeon).", "r²SCAN single point with band energies (20 atoms, 108 k-points, bands at 102 k-points): 65 s on 16 vCPUs (Intel Xeon).", "r²SCAN single point with density of states (20 atoms, 48 k-points, 384-point k-mesh for the density of states): 33 s on 16 vCPUs (Intel Xeon).", "r²SCAN+SOC single point with density of states (20 atoms, 48 k-points, 384-point k-mesh for the density of states): 68 s on 16 vCPUs (Intel Xeon).", "Together these used 58 vCPU-minutes."]}}